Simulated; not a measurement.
{"formula": "Zr2CoRu", "space_group": "P4/mmm", "property": "orbital make-up of the electronic states", "method": {"name": "r²SCAN, with Löwdin's projections of the states", "program": "our DFT code", "known_error": "In our tests on 61 crystals, our DFT code and VASP agreed within 0.05 eV on a centre and 1 point on a share nine times in ten, but another choice of orbitals often changes a share by 10 to 60% of itself, and typically moves a centre by 0.1 eV, or by 0.3 for an early metal's d and 0.7 for a metal's p."}, "notes": ["Our DFT code projects the states on free atoms' orbitals, made orthogonal by Löwdin's method, and our own script averages over energy, so counts and shares are approximate.", "A shell's centre is the mean energy of the middle 80% of its filled states, over all its element's atoms, and its marks are the means around their 10% and 90% points. Its count includes its share of the bonds, so a formally empty shell has one too.", "Energies are from the Fermi level, and states are counted down to −12 eV, or −17 for Zr 4d. A shell may have gaps between its marks, so its centre is a mean and needn't be a level. Weight in a distant band can pull a mark far out, and the centre too.", "Densities of states are of both spins, and are converged to about 5%, except beside narrow peaks and in dips. Those at the Fermi level are averaged over about 0.1 eV, so beside a steep edge they take in its tail.", "The rest of the states lies in shells that aren't named, such as most elements' outer s, or in no orbital, as between the atoms. Most metals' empty p shells aren't projected on, so their neighbours' counts and shares take in part of that weight.", "The remaining notes are on the crystal's structure and ground state.", "r²SCAN puts the magnetic metals Cr, Fe and Co too low in energy beside many of their compounds, so one that has been made can seem unstable, most of all where that element is among its competing phases.", "r²SCAN can give a metal moments that are too large, or that the real one lacks, and can choose the wrong order."], "values": {"filled_shells": {"Zr 4d": {"electrons_per_atom": 3.0, "centre_eV": -2.56, "lower_mark_eV": -4.3, "upper_mark_eV": -0.7}, "Co 3d": {"electrons_per_atom": 7.7, "centre_eV": -2.39, "lower_mark_eV": -3.8, "upper_mark_eV": -1.3}, "Ru 4d": {"electrons_per_atom": 7.4, "centre_eV": -2.68, "lower_mark_eV": -4.0, "upper_mark_eV": -1.4}}, "states_at_the_fermi_level_per_eV_per_atom": 0.46, "mean_states_per_eV_per_atom_in_ranges_from_the_fermi_level": {"−1.5 to 0 eV": 0.69, "−0.3 to 0 eV": 0.51, "0 to 0.3 eV": 0.43, "0 to 1.5 eV": 0.86}, "shares_at_the_fermi_level_percent": {"Zr 4d": 57, "Ru 4d": 13, "Co 3d": 11, "the rest": 19}, "states_at_the_fermi_level_per_eV_per_atom_of_its_element": {"Zr 4d": 0.53, "Co 3d": 0.21, "Ru 4d": 0.24}}, "structure": {"cell": {"a": 3.235, "c": 6.475}, "sites": [["Zr", "2g", 0, 0, 0.2465], ["Co", "1c", 0.5, 0.5, 0], ["Ru", "1d", 0.5, 0.5, 0.5]], "relaxed_in": "r²SCAN", "starting_structure": "a calculated one from the Alexandria database"}, "ground_state": {"method": "r²SCAN", "program": "our DFT code", "energy_above_hull_meV_per_atom": 11, "magnetic_order": "ferromagnetic"}, "notes_on_the_results": {"notes": ["Within 1.5 eV of the Fermi level the density of states, per eV and atom and averaged over about 0.1 eV, is highest (1.81) at the lower end of that range. Within 1.5 eV of the Fermi level it is lowest (0.40) at −0.85 eV."]}, "run_times": {"this_property": ["Our DFT code, r²SCAN single point with density of states (4 atoms, 726 k-points, 4,000-point k-mesh for the density of states, spin-polarised): 62 s on 4 vCPUs (AMD EPYC)."]}}